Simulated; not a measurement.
{"defect": "interstitial O", "place": "0.0 Å into the Si from interface 1, Si(001) under SiO₂", "stack": "SiO₂ on Si(001) (model 2)", "series": ["interstitial O in a stack of SiO₂ on Si(001) (model 2), by its depth at interface 1, Si(001) under SiO₂"], "model": "The clean cell has 257 atoms and is 12.2 × 12.2 Å in the plane. It repeats 18 Å of Si and 12 Å of amorphous SiO₂, with no vacuum. In the plane the Si has r²SCAN's lattice constant (a = 5.444 Å). The film is one small, fully bonded network of about 2.2 g/cm³, which stands in for the glass. The channel's atoms with one, two and three bonds to O number 5, 4 and 3 at interface 1, and 3, 4 and 5 at interface 2. The cell is one of 48 networks that were annealed by switching bonds under a model of springs, with six H atoms on chosen sorts of site. The learned potential PET-MAD relaxed the lowest, and r²SCAN chose among eight for a low energy, a clean gap, a small field in the channel and a usual density. The cell was aged until 47 anneals and pushes with PET-MAD proposed nothing that r²SCAN put 0.01 eV lower. r²SCAN then relaxed its atoms and its period. A real interface has many local structures, and this is only one.", "method": "Plane-wave PAW DFT in our DFT code, with waves that fade out about a cutoff of 510 eV and end at 561, the one k-point (¼, ¼, ¼) and 0.01 eV of Gaussian smearing. The meta-GGA r²SCAN and the screened hybrid HSE06 each relaxed all the atoms, at a fixed lattice. The learned potential PET-MAD, which knows no charge, relaxed 78 starts near this site and proposed 16 forms. Rough neutral single points, and then the relaxed states' orbitals, suggested which charges could be stable with the Fermi level between about -1.6 and 2.7 eV on HSE06's scale below. No charge past ±4 was tried, nor past ±2 in a cell that differs from the clean one only by an O atom or an added H. r²SCAN relaxed the likeliest forms, and some that were built by rule, with the charge +1 or 0. In each charge that it held, it also relaxed any new form among the lowest two that another learned potential found from those forms and 32 or more distortions. That search had two rounds, whose starts and forms are counted together, repeats included. The second had more and other distortions, and handed up to twice as many forms to r²SCAN. HSE06 relaxed the lowest of them and further starts, with the charge +1 or 0. Each charge's lowest state was then solved again, in every functional, with a free spin and a search for lower electronic states. A charge counts only if it stays at the defect. Its periodic images are removed by this study's own solution of Komsa and Pasquarello's model, with a Gaussian charge and a fitted dipole between layers of calculated permittivity, lined up at the far atoms. As a check, HSE06 relaxed each state again in a cell of twice the area, without that search. A layer's band edges are calculated apart, in the same functional on a k-mesh, and lined up by the potential at its inner atoms. They are the bulk material's, and lack a thin layer's confinement, though a monolayer's are those of the lone sheet. A crystal's have r²SCAN's shift from spin–orbit coupling, which nothing else has, and a glass's lie in the tails of its bands. No energy has vibrations or temperature.", "known_errors": "Against 10 measured levels of dangling bonds at Si and SiC under SiO₂, HSE06 was 0.58 eV off on average (28% of the gap). That failed our check, as it did no better between like cases than predicting no change. On Si its +1/0 levels were on average 0.31 eV too low (28%), and its 0/−1 levels 0.13 eV too high (12%). On SiC those of a C adatom over a second-layer C, which may not be the measured centre, were 2.01 eV too high (62%). Against 46 measured levels of main-group defects in bulk crystals, placed in the middle of such stacks' channels, HSE06 gave a value for 43, and was 0.13 eV off on average (7% of the gap). That missed our marks, but beat predicting no change between like cases. Against 24 measured levels of transition metals placed likewise, HSE06 was 0.18 eV off on average (13% of the gap). That passed our check. Against 9 measured levels in insulators, which are less surely assigned, HSE06 gave a value for 7, and was 0.54 eV off on average (8% of the insulator's calculated gap), mostly too low. That missed our marks, but beat predicting no change between like cases. Against 36 measured valence offsets at insulators, HSE06 was 0.73 eV off on average (36% of their size), mostly too low. That missed our marks, but beat predicting no change between like cases. HSE06's isotropic hyperfine couplings were a median of 22% from 9 measured ones. That missed our marks, but beat predicting no change between like cases. This stack's HSE06 barrier for holes from Si into amorphous SiO₂, as a mean over its interfaces, is 0.73 eV (16%) under the median of 4 laboratories' measurements. This stack's HSE06 barrier for electrons from the valence edge of Si into amorphous SiO₂, as a mean over its interfaces, is 0.51 eV (12%) under the median of 2 laboratories' measurements. A 4×4 k-mesh moved r²SCAN's formation energies of seven defects by up to 0.03 eV (about 1%) in a stack on Si that is 12 Å wide, and a Si vacancy's by 0.18 eV (about 5%) in one of 11 Å. The search for forms had one round unless the method says two, and it can miss a lower one, above all in a glass. After one round, a harder search put some charge over 0.1 eV lower in r²SCAN in 18 of 70 random defects, by 0.55 eV on average (19% of those formation energies) and up to 1.3. After two, a third round did so in 8 of 50 others, by 0.47 eV on average (23% of those formation energies) and up to 1.0. A state with fewer than two unpaired electrons had our DFT code's light search for lower electronic states, and its standard one lowered none of 180 such states. In 139 defects, VASP's r²SCAN levels on the same structures differed by 0.02 eV on average (0.8% of the first layer's HSE06 gap).", "notes": ["In HSE06's charge 0 the added atom has displaced one of the stack's own, which leaves O191 as the interstitial. ", "None of the other charges that were tried gave HSE06 a deep level in that range. This cell can't show a shallow level.", "The defect may have further levels in its own layer's wider gap, since a charge whose orbital lies in the bands of Si can't be kept on it here."], "conventions": "Edges, levels and orbitals count from each functional's own valence edge of Si, where that layer comes nearest to the defect. A formation energy has the Fermi level there, and exchanges atoms with O₂ molecules. Atoms keep their numbers in the clean stack. The near atoms' places count from the defect's centre, with z across the layers. Each is at its periodic image nearest that, so a bond may cross the cell's edge. An IAO charge is an atom's charge in our DFT code's intrinsic atomic orbitals.", "band_edges_eV": {"HSE06": {"Si": {"valence": 0.0, "conduction": 1.13}, "amorphous SiO₂": {"valence": -3.77, "conduction": 3.71}}, "HISS": {"Si": {"valence": 0.0, "conduction": 1.41}, "amorphous SiO₂": {"valence": -4.25, "conduction": 4.29}}, "TASK": {"Si": {"valence": 0.0, "conduction": 1.0}, "amorphous SiO₂": {"valence": -3.5, "conduction": 5.0}}, "r²SCAN": {"Si": {"valence": 0.0, "conduction": 0.76}, "amorphous SiO₂": {"valence": -3.17, "conduction": 3.2}}, "G₀W₀ from HSE06, in the bulk crystal, on HSE06's scale, with no like correction to the defect's levels": {"known_error": "G₀W₀'s edges aren't shown to be better than the hybrids'. It has no vertex terms or vibrations, its gap of Si is 1.41 eV, or 26% over the 1.12 measured at room temperature, and a start from r²SCAN made seven crystals' gaps 6 to 15% narrower.", "Si": {"valence": -0.55, "conduction": 0.86}}}, "lowest held charges as the Fermi level rises through the gap of Si": {"HSE06": ["0"], "HISS": ["0"], "TASK": ["0"], "r²SCAN": ["0"]}, "charge_states": [{"charge": "0", "formation_energy_eV": {"HSE06": -4.45, "HISS": -4.83, "r²SCAN": -4.59}, "in_HSE06": {"net_spin_moment_mu_B": 0, "atoms": [{"atom": "O258", "bonds_angstrom": {"Si154": 1.604, "Si131": 1.607}, "bond_angles_degrees": [147.0], "iao_charge": -0.92}, {"atom": "Si123", "bonds_angstrom": {"H132": 1.485, "O191": 1.645, "Si112": 2.354, "Si113": 2.358}, "bond_angles_degrees": [106.6, 106.7, 108.6, 111.1, 111.4, 112.1], "iao_charge": 0.68, "iao_charge_in_the_clean_stack": 0.01}, {"atom": "Si131", "bonds_angstrom": {"O258": 1.607, "O221": 1.617, "O191": 1.625, "Si128": 2.302}, "bond_angles_degrees": [106.9, 109.3, 109.7, 109.9, 109.9, 111.1], "iao_charge": 1.45, "iao_charge_in_the_clean_stack": 1.05}, {"atom": "Si154", "bonds_angstrom": {"O235": 1.601, "O189": 1.603, "O258": 1.604, "O201": 1.607}, "bond_angles_degrees": [108.0, 108.8, 108.8, 109.2, 109.7, 112.4], "iao_charge": 1.86, "iao_charge_in_the_clean_stack": 1.85}, {"atom": "O191", "bonds_angstrom": {"Si131": 1.625, "Si123": 1.645}, "bond_angles_degrees": [145.3], "iao_charge": -0.9, "iao_charge_in_the_clean_stack": -0.92}], "new_bonds_angstrom": {"Si123–O191": 1.64, "Si131–O258": 1.61, "Si154–O258": 1.6}, "broken_bonds_angstrom": {"Si123–Si131": 3.12, "Si154–O191": 3.56}, "largest_move_of_a_host_atom_angstrom": {"within 5 Å": 2.1, "beyond": 0.55}, "included_correction_for_periodic_images_eV": 0.0, "near_atoms_angstrom": {"O258": [0.0, 0.0, 0.0], "Si154": [-0.81, -0.65, 1.22], "Si131": [0.91, -0.25, -1.3], "O221": [2.4, 0.26, -0.94], "O189": [-2.37, -0.68, 0.85], "O201": [-0.23, -2.12, 1.52], "O235": [-0.63, 0.25, 2.53], "O191": [0.94, -1.84, -1.64], "Si128": [0.1, 0.96, -3.08], "O238": [-0.59, 2.34, -2.49], "O207": [-0.97, 2.8, 1.85], "Si163": [-0.74, 1.77, 3.05], "Si7": [0.27, -3.57, 1.05], "Si161": [-3.8, -0.34, 0.19], "O183": [-3.6, -0.22, -1.42], "O219": [1.84, -3.59, 0.69], "O190": [-0.63, -4.07, -0.21], "Si123": [1.31, -2.97, -2.78], "H132": [1.71, -4.23, -2.09], "Si112": [-0.57, -3.49, -4.1], "Si113": [3.14, -2.32, -4.11]}}, "change of HSE06's formation energy in a cell of twice the area, eV": 0.0, "higher_forms_without_the_electronic_search": {"r²SCAN": [{"eV_higher": 0.51, "net_spin_moment_mu_B": 0, "new_bonds_angstrom": {"Si128–O258": 1.62, "Si131–O258": 1.61}, "broken_bonds_angstrom": {"Si128–Si131": 3.01}}]}}], "to_add_to_HSE06's_formation_energies_eV": {"with O from amorphous SiO₂ that is in equilibrium with the element Si": 4.29}, "charges_tried_and_not_held": {"HSE06": {"+1": "a hole lay in the stack's own filled states, wholly or in part"}, "r²SCAN": {"+1": "a hole lay in the stack's own filled states, wholly or in part"}}, "agreement_of_the_functionals": {"formation_energies_of_one_sign": "1 of 1"}, "run_times": ["r²SCAN relaxation in our DFT code, 5 runs (257 to 258 atoms): 65 to 335 s each on 16 vCPUs (AMD EPYC, AMD EPYC 9755, Intel Xeon).", "search of the defect's forms with the learned potential PET-MAD, 2 runs (258 atoms): 417 to 830 s each on 16 vCPUs (AMD EPYC).", "r²SCAN single point with a search for lower states in our DFT code, 2 runs (257 to 258 atoms): 113 to 196 s each on 16 vCPUs (AMD EPYC, Intel Xeon 6975P-C).", "r²SCAN rough single points on the proposed forms in our DFT code, 2 runs (258 atoms): 117 to 120 s each on 16 vCPUs (AMD EPYC 9755).", "relaxations with a learned potential, and not DFT, 2 runs (258 atoms): 7 to 10 s each on one shared H100.", "HSE06 relaxation in our DFT code (257 atoms): 22 s on one H200.", "HSE06 single point with a search for lower states in our DFT code (257 atoms): 37 s on one H200.", "HSE06 relaxation in our DFT code, 2 runs (258 atoms): 385 to 1,494 s each on 16 vCPUs (Intel Xeon).", "HSE06 single point with a search for lower states in our DFT code (258 atoms): 35 s on one H100.", "HISS single point with a search for lower states in our DFT code (258 atoms): 52 s on one H100.", "HISS single point with a search for lower states in our DFT code (257 atoms): 46 s on one H200.", "TASK single point with a search for lower states in our DFT code (258 atoms): 11 s on one H100.", "TASK single point with a search for lower states in our DFT code (257 atoms): 122 s on 16 vCPUs (AMD EPYC).", "r²SCAN relaxation in our DFT code (257 atoms): 12 s on one H100.", "HSE06 relaxation in our DFT code (514 atoms): 777 s on 60 vCPUs (Intel Xeon).", "HSE06 relaxation in our DFT code (515 atoms): 40 s on one H100."]}